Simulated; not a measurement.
{"formula": "YbSn", "space_group": "P4/mmm", "property": "electron–phonon coupling and superconductivity", "method": {"name": "An attempt at harmonic phonons and their coupling to the electrons by linear response in PBEsol, with spin–orbit coupling", "program": "dft", "known_error": "In our tests on 11 heavy superconductors it gave 0.4 to 3.4 times the measured transition temperatures, and typically 0.8 times, but no crystal in those tests has f electrons among its bands."}, "notes": ["The second relaxation has no spin–orbit coupling.", "It's in PBEsol since we don't run r²SCAN's linear response with spin–orbit coupling.", "The remaining notes are on the crystal's structure and ground state.", "A real form can lie above another if it is made at high pressure or temperature. DFT can also misrank two forms, as r²SCAN puts rutile above anatase, and hcp Co above bcc.", "r²SCAN binds trivalent Yb too weakly, by about 0.6 eV for each Yb atom beyond its usual error, and divalent YbCl₂ by 0.4, in our tests against measurement. It also puts Yb's filled 4f levels too high, which narrows the gap of a compound of divalent Yb or closes it."], "caution": "The crystal's structure or ground state is in some doubt; see the notes after the results.", "values": {"electron_phonon_coupling_lambda": null, "superconducting_temperature_K": null}, "structure": {"cell": {"a": 3.461, "c": 4.408}, "sites": [["Yb", "1a", 0, 0, 0], ["Sn", "1d", 0.5, 0.5, 0.5]], "relaxed_in": "r²SCAN", "starting_structure": "a measured one from the Crystallography Open Database"}, "ground_state": {"method": "r²SCAN", "program": "dft", "energy_above_hull_meV_per_atom": 13, "magnetic_order": "none"}, "notes_on_the_results": {"notes": ["No value is given. In PBEsol it has an imaginary harmonic phonon, of 2.8i meV at q = (0.5, 0, 0.5) in the reciprocal axes of the cell that is given. The crystal may distort, or be held by its atoms' own motion, or the functional may be wrong. A mode this small can also come from too few k-points. In that phonon, Sn has 55% of the atoms' mean square displacement and Yb 45%. That displacement is 55% in the plane of a and b and 45% along c. Of the mean square motion between Sn and its nearest neighbours (Yb and Sn), 36% is along the bonds and the rest across them. For the linear response, the crystal was first relaxed again in PBEsol, where its volume is 3.8% smaller. PBEsol treats the f electrons of Yb as ordinary band electrons, which is wrong where they are nearly localised.", "The remaining notes are on the crystal's structure and ground state.", "The crystal lies 13 meV per atom above another structure of this formula, one built by analogy with a form of CaSn, in space group Cmcm.", "Spin–orbit coupling takes the ground state's density of states at the Fermi level from 0.61 to 0.91 per eV per atom. So large a change may come from a sharp peak, and is then unreliable."]}, "run_times": {"this_property": ["PBEsol single point (2 atoms, 245 k-points): 4 s on 4 vCPUs (AMD EPYC).", "PBEsol relaxation, 2 runs (2 atoms): 15 s (1,600 k-points, 5 steps) and 15 s (4,000 k-points, 4 steps) on 4 vCPUs (AMD EPYC).", "PBEsol+SOC DFPT electron–phonon coupling with its ground state, Boltzmann resistivity and Eliashberg equations, stopped early after an imaginary phonon (2 atoms, 864 k-points, 32-point q-mesh): 2.5 min on 60 vCPUs (Intel Xeon).", "Together these used 2.6 vCPU-hours."]}}